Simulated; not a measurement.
{"formula": "SrCa3V4O12", "space_group": "Pm", "property": "band gap", "method": {"name": "HSE06, without phonons or spin–orbit coupling", "program": "dft", "known_error": "In our tests on seven magnetic oxides of Ti or V, HSE06's gap was 0.9 to 2.2 eV wider than the measured one."}, "notes": ["Whether the gap is direct is left open, since the calculated cell is nearly 2 copies of a smaller one, whose bands it folds together.", "HSE06 can hold up moments and open a false gap in a compound that is really a metal, as many with one d electron or a mixed valence are.", "The remaining notes are on the crystal's structure and ground state.", "r²SCAN+U can choose the wrong magnetic order, or give one to a crystal that really has none.", "A U can give moments to a compound with one d electron that really has none, as it does the metal SrVO₃, and VO₂, whose ions really pair."], "structure": {"cell": {"a": 5.313, "b": 7.741, "c": 5.336, "beta": 90.1}, "sites": [["Sr", "1a", 0.0023, 0, -0.0004], ["Ca", "1a", 0.491, 0, 0.5027], ["Ca", "1b", 0.0506, 0.5, 0.0054], ["Ca", "1b", 0.5456, 0.5, 0.5043], ["V", "2c", 0.0192, 0.2525, 0.5052], ["V", "2c", 0.5206, 0.2531, 0.0031], ["O", "1a", 0.042, 0, 0.463], ["O", "1a", 0.5144, 0, 0.0616], ["O", "1b", 0.518, 0.5, 0.9422], ["O", "1b", 0.9982, 0.5, 0.562], ["O", "2c", 0.2447, 0.2346, 0.7909], ["O", "2c", 0.294, 0.2843, 0.2927], ["O", "2c", 0.738, 0.2193, 0.7022], ["O", "2c", 0.7968, 0.2789, 0.2058]], "relaxed_in": "r²SCAN+U (U = 1 eV on V)", "starting_structure": "a calculated one from the Materials Project"}, "values": {"band_gap_eV": 1.68, "gap_type": null, "least_direct_gap_eV": null, "sizes_of_the_largest_moments_within_atomic_spheres_μB": {"V": 0.76}}, "ground_state": {"method": "r²SCAN+U", "program": "dft", "energy_above_hull_meV_per_atom": 20, "band_gap_eV": 0.3, "magnetic_order": "antiferromagnetic"}, "run_times": {"this_property": ["HSE06 single point with band energies (20 atoms, 32 k-points, bands at 1 k-point, spin-polarised): 3.9 min on 16 vCPUs (Intel Xeon)."]}}